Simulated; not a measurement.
{"material": "amorphous Si₆₆Ge₂₈Ca₆ oxide", "family": "silicate glasses and oxynitrides", "design": {"base": "Si", "second": "Ge", "second_percent": 28, "third": "Ca", "third_percent": 6, "fourth": null, "fourth_percent": 0, "nitrogen": 0}, "nominal_atomic_percent": {"Ca": 2.04, "Ge": 9.52, "O": 65.99, "Si": 22.45}, "method": "One cell of this glass, which learned potentials quenched from the melt and DFT then relaxed. One cell's values scatter about the glass's. Springs kept the hot anions from pairing. So fast a quench leaves more disorder than a real glass has, and the composition may really crystallise or unmix. VASP then calculated the cells in r²SCAN+rVV10 at one k-point, without spin. A cell counts as relaxed if no force is over 0.15 eV/Å. A learned potential proposes how the ions follow a strain or a field, and directions in which it slides are pinned. That can leave one cell's modulus a fifth too high. The moduli are Voigt's averages, an upper bound. Neighbours are counted within 1.32 times the cation's usual distance to its three nearest anions, and their means are over the cations. The mean bond length averages each kind of bond's median. The formation energy is from the elements' crystals and molecules, whose runs had their own cutoff and k-meshes, with no correction. The electrons' responses are plain r²SCAN's. The spectrum is of independent electrons on a finer mesh, with the empty bands raised by HSE06's shift. Tauc's line is fitted where α is 30,000 to 200,000 per cm, and no gap is given where it ends well below the cells' lowest transitions. The index is at 633 nm, from ε∞ in a finite field, with that spectrum's dispersion.", "check_against_measurements": {"summary": "Against measurements on dense films and bulk glasses of oxides and oxynitrides, this method's mean error, and its root-mean-square error in a change, were: density 1% low and 5% (45 cases); Young's modulus 18% low and 21% (29 cases); index 1% high and 3% (34 cases); dielectric constant κ 3% low and 37% (76 cases); Tauc gap 13% low and 23% (31 cases, and 1 with no value). Over amorphous materials of all sorts, they were 1% high and 2% for 50 bond lengths, and 1% high and 13% for 53 coordination numbers. No formation energy or thermal conductivity was compared.", "properties": {"density": {"bar": "met", "least_change_taken_as_resolved": "12%"}, "Young's modulus": {"bar": "missed, with an error in a change of 21% (23% among films), against a bar of 11% and 64% for predicting no change", "least_change_taken_as_resolved": "26%"}, "refractive index": {"bar": "missed, with an error in a change of 4.1% among films, against a bar of 3.5% and 19% for predicting no change", "least_change_taken_as_resolved": "7%"}, "dielectric constant κ": {"bar": "missed, with an error in a change of 37% (45% among films), against a bar of 15% and 90% for predicting no change", "least_change_taken_as_resolved": "57%"}, "Tauc gap": {"bar": "missed, with an error in a change of 23%, against a bar of 9% and 39% for predicting no change", "least_change_taken_as_resolved": "26%"}, "mean bond length": {"bar": "missed, with an error in a change of 2.7% among films, against a bar of 2% and 22% for predicting no change", "least_change_taken_as_resolved": "4%"}, "mean coordination number": {"bar": "missed, with an error in a change of 13% (15% among films), against a bar of 10% and 69% for predicting no change", "least_change_taken_as_resolved": "17%"}}}, "atoms_in_the_cell": {"Ca": 2, "Ge": 10, "O": 68, "Si": 23}, "density_g_per_cm3": 2.491, "youngs_modulus_gpa": 56.443, "mean_coordination": 4.057, "mean_bond_length_angstrom": 1.703, "formation_energy_ev_per_atom": -2.618, "static_dielectric_constant": 4.477, "refractive_index": 1.481, "tauc_gap_ev": 5.731, "bulk_modulus_gpa": 38.033, "shear_modulus_gpa": 22.529, "electronic_dielectric_constant": 2.163, "hse06_gap_between_levels_at_gamma_ev": 4.98, "failures": [], "structure_from_the_learned_potential": {"cubic_cell_side_angstrom": 11.945, "positions_angstrom": {"Ca": [[5.11, 10.025, 6.768], [3.465, 7.166, 1.302]], "Ge": [[3.512, 6.567, 6.908], [8.779, 9.861, 7.569], [1.626, 8.902, 5.88], [4.918, 2.564, 3.42], [3.2, 9.741, 10.161], [0.527, 5.024, 6.63], [0.943, 8.779, 2.885], [0.602, 9.834, 8.395], [9.842, 6.585, 7.7], [0.78, 5.836, 2.076]], "O": [[3.563, 2.58, 2.293], [2.34, 5.977, 2.737], [9.204, 5.082, 11.625], [2.189, 5.502, 6.703], [11.387, 0.976, 5.909], [9.409, 8.294, 10.717], [5.028, 0.923, 0.91], [7.909, 1.35, 8.91], [0.392, 8.675, 7.076], [0.036, 2.87, 4.229], [4.659, 3.53, 4.849], [6.23, 3.398, 2.582], [2.849, 11.611, 3.635], [4.414, 3.294, 11.807], [0.343, 11.489, 7.955], [11.352, 4.855, 2.598], [11.504, 5.953, 7.744], [4.148, 5.811, 11.021], [4.66, 9.837, 8.982], [6.385, 11.549, 10.029], [2.225, 9.341, 8.724], [2.547, 1.469, 0.034], [5.884, 5.713, 3.85], [7.296, 11.841, 1.776], [8.071, 9.759, 0.496], [1.794, 5.883, 9.846], [8.925, 3.147, 7.065], [7.24, 9.75, 6.893], [7.492, 7.184, 0.075], [4.948, 10.623, 2.375], [8.535, 0.207, 11.326], [2.663, 11.059, 1.125], [9.423, 3.296, 9.647], [1.777, 10.609, 5.713], [3.915, 6.831, 8.586], [8.749, 10.71, 9.149], [9.96, 10.906, 6.761], [1.959, 1.354, 5.406], [1.129, 5.445, 0.375], [9.893, 11.427, 1.514], [4.13, 11.77, 5.986], [0.564, 3.268, 6.766], [5.084, 5.448, 1.382], [3.257, 8.165, 6.165], [0.33, 0.003, 0.442], [0.145, 10.296, 2.557], [8.98, 5.795, 6.408], [4.581, 10.047, 11.377], [11.793, 7.291, 10.914], [9.235, 5.897, 9.19], [9.611, 8.287, 7.707], [5.571, 0.954, 3.509], [6.823, 8.938, 10.283], [7.069, 4.227, 5.628], [11.395, 9.557, 9.63], [11.804, 5.383, 5.063], [9.584, 4.008, 4.592], [10.364, 1.248, 8.251], [2.996, 8.04, 10.886], [4.945, 5.795, 6.285], [11.434, 4.74, 10.351], [0.254, 7.548, 1.881], [7.69, 5.369, 1.819], [2.746, 9.049, 2.647], [11.186, 9.532, 0.25], [0.851, 8.194, 4.5], [6.615, 4.775, 11.378], [2.121, 11.11, 10.58]], "Si": [[0.532, 5.838, 10.871], [2.747, 11.863, 5.259], [8.454, 11.317, 0.773], [3.319, 10.607, 2.493], [3.19, 6.666, 10.011], [11.136, 4.253, 4.098], [5.708, 10.107, 10.208], [7.8, 5.611, 0.214], [0.539, 2.109, 5.582], [6.267, 4.999, 2.461], [5.627, 4.816, 5.204], [8.662, 4.279, 5.927], [7.943, 11.944, 9.812], [11.36, 10.825, 1.188], [10.964, 0.142, 7.227], [10.964, 8.66, 10.87], [5.742, 0.095, 2.122], [7.973, 8.569, 11.355], [1.9, 11.918, 0.021], [9.152, 2.284, 8.428], [5.062, 4.753, 11.811], [9.833, 4.751, 10.164], [3.867, 2.054, 0.766]]}}, "structure_relaxed_by_dft": {"cubic_cell_side_angstrom": 11.919, "positions_angstrom": {"Ca": [[5.101, 9.99, 6.744], [3.449, 7.152, 1.281]], "Ge": [[3.509, 6.567, 6.892], [8.767, 9.849, 7.584], [1.603, 8.884, 5.862], [4.88, 2.556, 3.435], [3.192, 9.711, 10.136], [0.524, 5.02, 6.606], [0.938, 8.753, 2.874], [0.6, 9.819, 8.377], [9.825, 6.571, 7.691], [0.791, 5.81, 2.065]], "O": [[3.526, 2.575, 2.303], [2.35, 5.951, 2.737], [9.201, 5.079, 11.622], [2.189, 5.501, 6.671], [11.367, 0.978, 5.887], [9.393, 8.267, 10.696], [5.005, 0.922, 0.927], [7.894, 1.345, 8.886], [0.367, 8.655, 7.061], [0.054, 2.873, 4.204], [4.632, 3.529, 4.865], [6.188, 3.387, 2.583], [2.837, 11.586, 3.608], [4.4, 3.288, 11.792], [0.368, 11.479, 7.936], [11.32, 4.843, 2.569], [11.488, 5.943, 7.737], [4.149, 5.801, 10.985], [4.646, 9.821, 8.951], [6.369, 11.52, 10.022], [2.217, 9.301, 8.696], [2.535, 1.46, 0.038], [5.857, 5.706, 3.849], [7.279, 11.828, 1.788], [8.032, 9.757, 0.468], [1.801, 5.858, 9.79], [8.919, 3.15, 7.058], [7.225, 9.752, 6.909], [7.474, 7.174, 0.092], [4.941, 10.589, 2.37], [8.513, 0.241, 11.318], [2.649, 11.003, 1.104], [9.401, 3.278, 9.651], [1.735, 10.592, 5.67], [3.924, 6.846, 8.565], [8.742, 10.692, 9.165], [9.951, 10.884, 6.769], [1.968, 1.353, 5.384], [1.167, 5.451, 0.357], [9.866, 11.394, 1.518], [4.112, 11.715, 5.966], [0.569, 3.264, 6.743], [5.07, 5.446, 1.375], [3.248, 8.161, 6.138], [0.321, 0.002, 0.437], [0.147, 10.278, 2.562], [8.973, 5.784, 6.39], [4.576, 9.996, 11.357], [11.787, 7.282, 10.862], [9.213, 5.872, 9.175], [9.587, 8.271, 7.71], [5.543, 0.949, 3.526], [6.81, 8.899, 10.231], [7.056, 4.217, 5.613], [11.361, 9.565, 9.611], [11.772, 5.382, 5.039], [9.566, 3.988, 4.578], [10.36, 1.257, 8.238], [2.968, 8.015, 10.868], [4.952, 5.798, 6.29], [11.418, 4.725, 10.329], [0.268, 7.523, 1.856], [7.671, 5.353, 1.832], [2.744, 9.016, 2.648], [11.179, 9.501, 0.258], [0.837, 8.153, 4.487], [6.612, 4.761, 11.357], [2.117, 11.085, 10.543]], "Si": [[0.549, 5.826, 10.83], [2.733, 11.831, 5.234], [8.428, 11.306, 0.779], [3.312, 10.572, 2.477], [3.186, 6.653, 9.98], [11.109, 4.246, 4.073], [5.696, 10.072, 10.179], [7.791, 5.602, 0.228], [0.549, 2.107, 5.557], [6.243, 4.988, 2.463], [5.612, 4.808, 5.206], [8.648, 4.269, 5.91], [7.924, 0.009, 9.808], [11.334, 10.801, 1.192], [10.957, 0.152, 7.212], [10.946, 8.644, 10.844], [5.726, 0.096, 2.138], [7.951, 8.548, 11.32], [1.888, 11.887, 0.012], [9.139, 2.284, 8.416], [5.056, 4.743, 11.783], [9.816, 4.735, 10.158], [3.845, 2.054, 0.777]]}}, "run_times": ["melt and quench on the learned potential PET-MAD-S 1.6 (with VASP's single points, to correct its pressure), 6 runs (97 to 103 atoms): 7,987 to 11,046 s each on 4 vCPUs (AMD EPYC).", "r²SCAN+rVV10 relaxation in VASP, 6 runs (97 to 103 atoms): 788 to 1,250 s each on 16 vCPUs (AMD EPYC, Intel Xeon).", "r²SCAN response to a field in VASP, 4 runs (97 to 103 atoms): 1,914 to 2,520 s each on 16 vCPUs (AMD EPYC).", "r²SCAN+rVV10 force constants in VASP, 4 runs (97 to 103 atoms): 1,339 to 1,993 s each on 16 vCPUs (AMD EPYC).", "r²SCAN+rVV10 elastic constants in VASP, 6 runs (97 to 103 atoms): 1,820 to 2,894 s each on 16 vCPUs (AMD EPYC, Intel Xeon).", "HSE06 levels in VASP, 4 runs (97 to 103 atoms): 187 to 328 s each on 16 vCPUs (AMD EPYC, Intel Xeon).", "r²SCAN optical spectrum in VASP, 4 runs (97 to 103 atoms): 857 to 1,186 s each on 16 vCPUs (AMD EPYC, Intel Xeon).", "r²SCAN response to a field in VASP (again, by damped steps, as the Born charges had missed their sum rule), 2 runs (97 atoms): 2,378 to 4,440 s each on 16 vCPUs (AMD EPYC)."]}